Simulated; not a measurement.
{"formula": "U2PN2", "space_group": "P-3m1", "property": "magnetic ground state among collinear orders", "method": {"name": "r²SCAN", "program": "dft", "known_error": "On compounds of Ce, Yb and the actinides in our tests, it told rightly whether a magnet has a net moment or is an antiferromagnet in 29 of 41, and gave moments to 30 of 43 that have no magnetic order."}, "notes": ["The moments are spins alone, and a site's is that within a sphere whose radius is about 0.4 of its atom's shortest bond.", "The values with spin–orbit coupling rest on a further run, with no atom moved and the spins started along c. All the others leave it out.", "The polarisation is averaged over about 0.1 eV.", "A partly filled 5f shell has several states in r²SCAN, and a calculation can end in one that is up to 0.1 eV per atom above the lowest, with another gap and another ranking of the magnetic orders. In our tests, r²SCAN's volumes for metals with moments on uranium ran from 4% too small to 7% too large. In our tests against measurement, r²SCAN bound U₂N₃ too strongly, by 0.12 to 0.15 eV per atom, though it had UN's formation energy right.", "The moments on uranium are the spins alone, without the orbital moment, which opposes the spin and is usually as large or larger. The real moments on uranium, and their order, may be quite different, and in many such metals they vanish.", "r²SCAN can give a metal moments that are too large, or that the real one lacks, and can choose the wrong order."], "caution": "Some of these results are doubtful; see the notes after them.", "structure": {"cell": {"a": 3.818, "c": 6.542}, "sites": [["U", "2d", "1/3", "2/3", 0.279], ["P", "1a", 0, 0, 0], ["N", "2d", "1/3", "2/3", 0.631]], "relaxed_in": "r²SCAN", "starting_structure": "a calculated one from the Materials Project"}, "values": {"magnetic_order": "ferromagnetic", "kind_of_order_is_decided_in_this_method": true, "net_moment_μB_per_formula_unit": 3.0, "magnetisation_T": 0.42, "site_moments_μB": {"U": 1.26, "P": -0.11, "N": -0.12}, "spin_polarisation_at_fermi_level_percent": 100, "whole_band_gap_of_the_insulating_spin_eV": 1.5, "with_spin_orbit": {"sizes_of_spin_moments_μB": {"U": 1.11}, "net_spin_moment_μB_per_formula_unit": 2.68}, "without_it_on_the_same_k_points": {"sizes_of_spin_moments_μB": {"U": 1.26}, "net_spin_moment_μB_per_formula_unit": 3.0}, "list_of_orders": [{"order": "parallel spins", "energy_meV_per_magnetic_atom": 0}, {"order": "spins opposed in none of the U–U pairs at 3.64 Å and all at 4.26 Å", "energy_meV_per_magnetic_atom": 31}, {"order": "spins opposed in 1/6 of the U–U pairs at 3.64 Å and 1/3 at 4.26 Å", "energy_meV_per_magnetic_atom": 36}, {"order": "spins opposed in 1/3 of the U–U pairs at 3.64 Å and 1/3 at 4.26 Å", "energy_meV_per_magnetic_atom": 64}, {"order": "spins opposed in all of the U–U pairs at 3.64 Å and none at 4.26 Å", "energy_meV_per_magnetic_atom": 91}]}, "measured": ["The measured ordered moment of its U atoms is 1.7 μB, at 4 K, by neutron diffraction (Leciejewicz et al., Journal of Physics C: Solid State Physics, 1975). In U the orbital moment opposes the spin and is often the larger, so the measured moment can't be compared with a calculated spin, and any nearness of the two is chance. The order that was measured isn't listed here, so this moment says nothing for or against the calculated order.", "An ordered moment that is measured by neutrons includes the orbital part, and in an antiferromagnet is lowered by zero-point fluctuations of the spins, while a calculated one is the spin within a sphere.", "Measured: ordered moment 1.7 μB (for U, 4.2 K)."], "ground_state": {"method": "r²SCAN", "program": "dft", "energy_above_hull_meV_per_atom": 0}, "notes_on_the_results": {"notes": ["By their coarse meshes of k-points, the list's energies can be several meV off.", "This is the lowest state found from ten collinear starts. The list's distances and energies, per U, are from rougher runs with fewer k-points, on the structure relaxed from parallel spins. With the two compared states relaxed and with the full k-points, the best other state lies 14.0 meV per U higher. The list leaves out further states, from +86 up.", "It is a half-metal, with its gap in the minority spin. DFT can miss strong correlation in the 5f bands of uranium, so the real states at the Fermi level may be quite different."]}}